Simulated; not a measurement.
{"formula": "Na2LaPaS4", "space_group": "P2/m", "property": "relaxed structure and formation energy", "method": {"name": "r²SCAN", "program": "dft", "known_error": "On compounds of Pa to Cm in our tests, with or without rVV10, it missed over 50 measured formation enthalpies by 0.07 to 0.08 eV per atom and 147 volumes by 2.2% on average. Its competing phases and elements may have used any of our builds. Put on one zero, their energies agreed within 0.13 meV per atom in nine of ten, but about one magnetic run in fifty ended in another state."}, "notes": ["A learned potential took the relaxation's first steps, and DFT finished it. No distortion of lower symmetry was looked for, except any that an order of spins or orbitals brings, so the crystal may be unstable against one.", "The values with spin–orbit coupling rest on a further run, with no atom moved and the spins started along c. All the others leave it out. With Pa to Cm we haven't tested the coupling's effect on the formation energy against measurement, and it can differ much between functionals and between programs.", "The hull is built from a list of measured and predicted phases of these elements, in the same method. Most of those were relaxed by a learned potential and then loosely by DFT, which in a few left the potential's cell as it was.", "In our tests the cohesive energies of Th to Cm missed by up to 1 eV per atom.", "A label such as Na1 counts that element's sites, in the structure's order.", "The formation energy is relative to bcc Na, double hcp La, tetragonal Pa and orthorhombic S₈.", "Our list of phases has no other structure of this formula, so none was compared.", "Few compounds of Pa have been made, so a missing competing phase is likelier than usual.", "A partly filled 5f shell has several states in r²SCAN, and a calculation can end in one that is up to 0.1 eV per atom above the lowest, with another gap and another ranking of the magnetic orders.", "The moments on protactinium are the spins alone, without the orbital moment, which opposes the spin and is usually as large or larger. The real moments on protactinium, and their order, may be quite different, or they may vanish.", "Protactinium has no stable isotope, so this crystal is radioactive.", "r²SCAN can give a metal moments that are too large, or that the real one lacks, and can choose the wrong order."], "caution": "Some of these results are doubtful; see the notes after them.", "values": {"formation_energy_eV_per_atom": -1.893, "energy_above_hull_meV_per_atom": 49, "cohesive_energy_eV_per_atom": 4.93, "band_gap_eV": 0.0, "states_at_fermi_level_per_eV_per_atom": 0.26, "unenhanced_sommerfeld_coefficient_mJ_per_K2_per_mol_of_atoms": 0.62, "density_g_per_cm3": 4.62, "volume_Å3_per_atom": 24.44, "magnetic_order": "antiferromagnetic", "kind_of_order_is_decided_in_this_method": true, "net_moment_μB_per_formula_unit": 0.0, "formation_energy_with_spin_orbit_eV_per_atom": -1.889, "band_gap_with_spin_orbit_eV": 0.0, "states_at_fermi_level_with_spin_orbit_per_eV_per_atom": 0.33, "dimensions_of_bonding": 3, "is_polar": false, "nearest_neighbours_Å": {"Pa–S": 2.8, "La–S": 2.89, "Na–S": 2.91}, "neighbours": {"Na1": "6 S (4 at 2.98 and 2 at 3.02 Å) [NaS₆ octahedron, angles 87 to 93°]", "Na2": "6 S (4 at 2.91 and 2 at 2.92 Å) [NaS₆ octahedron, angles 87 to 93°]", "La": "6 S (4 at 2.89 and 2 at 2.91 Å) [LaS₆ octahedron, angles 86 to 94°]", "Pa": "6 S (2 at 2.80 and 4 at 2.82 Å) [PaS₆ octahedron]", "S1": "1 Pa at 2.80 Å, 2 La at 2.89 Å and 3 Na (2 at 2.91 and 1 at 3.02 Å)", "S2": "2 Pa at 2.82 Å, 1 La at 2.91 Å and 3 Na (1 at 2.92 and 2 at 2.98 Å)"}, "lowest_mixture_of_other_formulas": [{"formula": "NaLaS2", "space_group": "R-3m", "share_of_atoms": 0.5, "formation_energy_eV_per_atom": -2.131, "structure_is_from": "the Materials Project"}, {"formula": "Na2PaS3", "space_group": "C2/m", "share_of_atoms": 0.375, "formation_energy_eV_per_atom": -1.759, "structure_is_by_analogy": true}, {"formula": "PaS", "space_group": "Fm-3m", "share_of_atoms": 0.125, "formation_energy_eV_per_atom": -1.733, "structure_is_by_analogy": true}], "energy_above_that_mixture_meV_per_atom": 49}, "structure": {"cell": {"a": 7.15, "b": 4.086, "c": 7.102, "beta": 109.56}, "sites": [["Na", "1a", 0, 0, 0], ["Na", "1e", 0.5, 0.5, 0], ["La", "1f", 0, 0.5, 0.5], ["Pa", "1g", 0.5, 0, 0.5], ["S", "2m", 0.2581, 0, 0.7397], ["S", "2n", 0.2637, 0.5, 0.2643]], "relaxed_in": "r²SCAN", "before_relaxation": {"source": "a calculated one from the Alexandria database", "space_group": "P2/m", "cell": {"a": 7.127, "b": 4.052, "c": 7.148, "beta": 109.09}, "sites": [["Na", "1a", 0, 0, 0], ["Na", "1e", 0.5, 0.5, 0], ["La", "1f", 0, 0.5, 0.5], ["Pa", "1g", 0.5, 0, 0.5], ["S", "2m", 0.2609, 0, 0.7371], ["S", "2n", 0.2667, 0.5, 0.2668]]}}, "notes_on_the_results": {"notes": ["The states at the Fermi level are averaged over about 0.1 eV. Its bands overlap so little that this average may be what gives it most of them, so they and the Sommerfeld coefficient are only rough.", "Through its 6 S, Na1 shares edges with 6 Na, 4 La and 2 Pa, and corners with 6 Pa. Through its 6 S, Na2 shares edges with 6 Na, 2 La and 4 Pa, and corners with 6 La. Through its 6 S, La shares edges with 6 Na, 2 La and 4 Pa, and corners with 6 Na. Through its 6 S, Pa shares edges with 6 Na, 4 La and 2 Pa, and corners with 6 Na.", "It has no gap, as the valence and conduction bands overlap, by at least 0.16 eV. r²SCAN puts the filled 5f levels of protactinium too high and the empty ones too low, which can close a gap.", "With spin–orbit coupling it has no gap, as the valence and conduction bands overlap by at least 0.11 eV. Without it there is none, as they overlap by at least 0.16 eV. The two overlaps come from different k-points, so a change in them needn't all be the coupling's."]}, "run_times": {"relaxation_and_ground_state": ["The learned potential PET-MAD, first guess at the structure, which DFT may not use (8 atoms): 12 s on 4 vCPUs (AMD EPYC).", "r²SCAN single point, 2 runs (8 atoms): 11 s (240 k-points, light settings) and 15 s (54 k-points, spin-polarised) on 4 vCPUs (Intel Xeon).", "r²SCAN single point, 18 runs (spin-polarised): from 6 s to 26 s (both of those: 16 atoms, 120 k-points, light settings) on 16 vCPUs, summing to 4.0 min.", "r²SCAN relaxation (8 atoms, 224 k-points, spin-polarised, 6 steps): 29 s on 16 vCPUs (Intel Xeon).", "r²SCAN single point with band energies, 2 runs (16 atoms, 216 k-points, spin-polarised): 31 s (bands at 10 k-points) and 61 s (bands at 154 k-points) on 16 vCPUs (Intel Xeon).", "r²SCAN single point with density of states (16 atoms, 48 k-points, 384-point k-mesh for the density of states, spin-polarised): 23 s on 16 vCPUs (Intel Xeon).", "r²SCAN+SOC single point with density of states (16 atoms, 48 k-points, 384-point k-mesh for the density of states): 1.9 min on 16 vCPUs (Intel Xeon).", "r²SCAN+SOC single point with band energies (16 atoms, 48 k-points, bands at 12 k-points): 51 s on 16 vCPUs (Intel Xeon).", "Together these used 2.5 vCPU-hours."]}}